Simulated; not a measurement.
{"formula": "MgTa2O6", "space_group": "P4_2/mnm", "property": "point defect", "of": {"defect": "interstitial H"}, "method": {"name": "DD-RSH-CAM supercell at one k-point, with the atoms held where r²SCAN left them after a search in PBEsol, and corrected for its size", "program": "VASP 6.6.1, with our DFT code for the band gap and the permittivities, and pydefect 0.10.1 for the correction", "known_error": "This sort of defect wasn't checked systematically, but donors' levels deeper than 0.1 eV were 0.4 eV from measured ones on average, and anion vacancies' 0.2 eV."}, "notes": ["Charges from +1 to −1 were calculated, in a supercell of 90 atoms whose images lie 10.3 Å apart. There, at one mean-value k-point, away from Γ, VASP relaxed twelve defect structures with PBEsol, and then, with r²SCAN, the best at each charge that the defect held. A relaxation stops, often at its first step in the second functional, once it is predicted to gain under 4 meV more in the first or 8 meV in the second, and that gain is counted. One that runs out of steps may have up to 50 meV left. The size correction (after Kumagai and Oba) uses a static permittivity of 31 to 32 by axis.", "VASP then ran DD-RSH-CAM on four of the defect's structures and on the perfect cell, with the atoms held. Those are the states that were stable in r²SCAN or might become so, and the hybrid hasn't tested any other charge. The valence-band top is the perfect cell's highest level, moved by r²SCAN's step from its k-point to the true top, and the gap of 5.6 eV is DD-RSH-CAM's by our DFT code. These values leave out spin–orbit coupling, which hardly changes the ground state's gap. DD-RSH-CAM's share of exact exchange falls from 100% at short range to 21% at long range, which is the inverse of the crystal's electronic permittivity, and is half way between at 0.3 Å. Where a band edge is made of d levels whose shell isn't full, DD-RSH-CAM's gap can be far too wide: by 1 to 3 eV in the monoxides from MnO to NiO (Liu et al., 2020, J. Phys.: Condens. Matter 32, 015502). In our tests it is 0.7 eV too wide in TiO₂, whose shell is empty, and in LiCoO₂, whose cobalt has no moment, it is 6.5 eV where HSE06 gives 4.2.", "Only its likeliest places were calculated, so a lower one may have been missed. Only the nearest neighbours are listed, so longer bonds may be left out.", "The remaining notes are on the crystal's structure and ground state.", "A real form can lie above another if it is made at high pressure or temperature. DFT can also misrank two forms, as r²SCAN puts rutile above anatase, and hcp Co above bcc.", "In a wide-gap oxide of Ti, V, Nb, Ta, Mo or W, the gap in r²SCAN is typically 0 to 15% below the measured edge of absorption, by our tests."], "caution": "Some of these results are doubtful; see the notes after them.", "values": {"host_band_gap_eV": 5.56, "stable_charges": null, "transition_levels": [{"charges": "+1/0", "above_valence_band_eV": null, "below_conduction_band_eV": null}, {"charges": "0/-1", "above_valence_band_eV": null, "below_conduction_band_eV": null}]}, "structure": {"cell": {"a": 4.724, "c": 9.191}, "sites": [["Mg", "2a", 0, 0, 0], ["Ta", "4e", 0, 0, 0.3322], ["O", "4f", 0.3106, 0.3106, 0], ["O", "8j", 0.2977, 0.2977, 0.3244]], "relaxed_in": "r²SCAN", "starting_structure": "a measured one from the Crystallography Open Database"}, "ground_state": {"method": "r²SCAN", "program": "our DFT code", "energy_above_hull_meV_per_atom": 6, "magnetic_order": "none"}, "notes_on_the_results": {"notes": ["The study in r²SCAN has these doubts. An electron traps itself beside it by 0.39 eV, and in the perfect crystal by 0.30 eV, so the defect hardly binds it, and the energy and levels at a charge of 0 aren't counted. The hybrid ran only on its structures, so a level beside a charge of 0 isn't settled here either.", "As the Fermi level rises through the gap, the defect's charge seems to go from +1 to 0, then −1. (+1/0) isn't settled, and came out 5.03 eV above the valence-band top and 0.52 eV below the conduction-band bottom. (0/−1) isn't settled, and came out 5.08 eV above the valence-band top and 0.48 eV below the conduction-band bottom.", "Counting from the valence-band top, the study from r²SCAN's energies, in HSE06's gap of 4.4 eV, has (+1/0) at 4.01 eV; (0/−1) unsettled at 4.28 eV. That puts (+1/0) 0.39 eV below HSE06's conduction-band bottom. That study's energy at a charge of 0 isn't plain r²SCAN's, whose self-interaction tends to spread a carrier. The trapped electron's energy is taken from its orbital, as calculated in the same structure without that carrier. Not all of that study's levels are settled.", "At a charge of +1, it has 1 O at 1.00 Å. At a charge of 0, with one unpaired electron and 87% of the atoms' spin on two Ta, it has 1 O at 0.99 Å. At a charge of −1, it has 2 Ta at 1.78 Å and 4 O at 1.96 to 2.06 Å.", "With self-interaction taken out, the study in r²SCAN traps an electron 0.39 eV from the conduction-band bottom, at a charge of 0. Methods can differ by half an eV or more on such a carrier, even on one structure.", "The remaining notes are on the crystal's structure and ground state.", "The crystal lies 6 meV per atom above another structure of this formula, one built by analogy with a form of CdTa₂O₆, in space group Pbcn."]}, "run_times": {"this_property": ["Our DFT code, r²SCAN DFPT permittivity and Born charges with their ground state (18 atoms, 75 k-points, further k-points of its own for the field's response): 29 s on 4 vCPUs (Intel Xeon 6975P-C).", "Our DFT code, RPA@r²SCAN dielectric matrix at one q-point with its ground state (18 atoms, 4 k-points, 856 empty bands, 150 eV screening cutoff): 18 s on 16 vCPUs (AMD EPYC).", "Our DFT code, DD-RSH-CAM single point (18 atoms, 32 k-points): 27 s on 16 vCPUs (AMD EPYC).", "Our DFT code, DD-RSH-CAM's screened stand-in single point with band energies (18 atoms, 32 k-points, bands at 1 k-point): 32 s on 16 vCPUs (AMD EPYC).", "Our DFT code, r²SCAN single point (18 atoms, 75 k-points): 5 s on 4 vCPUs (Intel Xeon 6975P-C).", "Our DFT code, HSE06 single point with band energies (18 atoms, 32 k-points, bands at 1 k-point): 23 s on 16 vCPUs (AMD EPYC).", "Our DFT code, r²SCAN single point with band energies (18 atoms, 108 k-points, bands at 4 k-points): 11 s on 4 vCPUs (AMD EPYC).", "Our DFT code, r²SCAN DFPT Γ-point phonons, permittivity and Born charges with their ground state (18 atoms, 75 k-points, further k-points of its own for the field's response): 22 s on 16 vCPUs (AMD EPYC).", "pydefect, finite-size charge corrections, 18 runs: 2 to 3 s each on 4 vCPUs, summing to 47 s.", "Its runs, timed or not, include those on the perfect crystal, and the semilocal search for the defect's structures."]}}